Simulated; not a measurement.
{"formula": "AuAlSe2", "space_group": "Ibam", "property": "point defect", "of": {"defect": "Ba on Au's site"}, "method": {"name": "HSE06 supercell at one k-point, with the atoms held where r²SCAN+rVV10 left them after a search in PBEsol, and corrected for its size", "program": "VASP 6.6.1, with our DFT code for the band gap and the permittivities, and pydefect 0.10.1 for the correction"}, "notes": ["Charges from +1 to −1 were calculated, in a supercell of 48 atoms whose images lie 11.3 Å apart. There, at one mean-value k-point, away from Γ, VASP relaxed eleven defect structures with PBEsol, and then, with r²SCAN+rVV10, the best at each charge that the defect held. A relaxation stops, often at its first step in the second functional, once it is predicted to gain under 4 meV more in the first or 8 meV in the second, and that gain is counted. One that runs out of steps may have up to 50 meV left. The size correction (after Kumagai and Oba) uses a static permittivity of 5.9 to 9.5 by axis.", "This Ba has its usual valence at a charge of +1, so at −1 the last electrons may be trapped on the host's atoms beside it. Only the nearest neighbours are listed, so longer bonds may be left out.", "The remaining notes are on the crystal's structure and ground state.", "The gap in r²SCAN+rVV10 is typically 20 to 30% too narrow, by our tests.", "With spin–orbit coupling a gap in r²SCAN+rVV10 is usually too narrow, so it needn't be nearer the real one than the gap without."], "caution": "Some of these results are doubtful; see the notes after them.", "structure": {"cell": {"a": 6.598, "b": 9.407, "c": 6.189}, "sites": [["Au", "4c", 0, 0, 0], ["Al", "4b", 0.5, 0, 0.25], ["Se", "8j", 0.1911, 0.3551, 0]], "relaxed_in": "r²SCAN+rVV10", "starting_structure": "a guess, made by putting other elements into another crystal's structure, and relaxing or resizing it with learned potentials"}, "values": {"host_band_gap_eV": 2.03, "stable_charges": null, "transition_levels": [{"charges": "+1/-1", "above_valence_band_eV": null, "below_conduction_band_eV": null}]}, "ground_state": {"method": "r²SCAN+rVV10", "program": "our DFT code", "energy_above_hull_meV_per_atom": 1, "magnetic_order": "none"}, "notes_on_the_results": {"notes": ["VASP then ran HSE06 on four of the defect's structures and on the perfect cell, with the atoms held. Those are the states that were stable in r²SCAN or might become so, and the hybrid hasn't tested any other charge. The valence-band top is the perfect cell's highest level, moved by r²SCAN's step from its k-point to the true top, and the gap of 2.0 eV is HSE06's by our DFT code. These values leave out spin–orbit coupling, which narrows the ground state's gap by 0.13 eV.", "As the Fermi level rises through the gap, the defect's charge seems to go from +1 to −1. (+1/−1) isn't settled: at a charge of 0, the study in r²SCAN, with self-interaction taken out, traps its electron, and the hybrid binds it less than that study does, and by under 0.6 eV if at all, on a structure from that study. Whatever that state's energy, the charges +1 and −1 cross 1.42 eV above the valence-band top and 0.61 eV below the conduction-band bottom, so the donor level is at least that deep. The charge of −1 may not be stable at all, since the state at a charge of 0 may lie lower.", "Counting from the valence-band top, the study from r²SCAN+rVV10's energies, in the same gap, has (+1/0) at 1.24 eV; (0/−1) at 1.30 eV. That study's energy at a charge of 0 isn't plain r²SCAN's, whose self-interaction tends to spread a carrier. The trapped electron's energy is taken from its orbital, as calculated in the same structure without that carrier. Not all of that study's levels are settled.", "At a charge of +1, it has 5 Se at 2.96 to 3.51 Å and 2 Au at 3.32 Å, where Au had 2 Se at 2.45 Å and 2 Au at 3.09 Å, and lies 0.7 Å off the site. At a charge of −1, it has 6 Se at 3.06 to 3.65 Å, 1 Au at 3.07 Å and 2 Al at 3.60 to 3.63 Å, where Au had 3 Se at 2.45 to 3.57 Å, 1 Au at 3.09 Å and 2 Al at 3.64 Å, and lies 1.2 Å off the site, and one Au atom has moved 1.3 Å away from the defect's site.", "With self-interaction taken out, the study in r²SCAN traps an electron 0.79 eV from the conduction-band bottom, at a charge of 0. Methods can differ by half an eV or more on such a carrier, even on one structure.", "At a charge of −1 at least one starting structure didn't settle, or rearranged the whole cell, and is left out.", "These further numbers aren't settled. A state at a charge of 0 isn't counted, since a carrier is bound less than in r²SCAN with its self-interaction taken out. If it is counted, then by HSE06's own states, at +1, 0 and −1, the metastable (+1/0) lies 0.40 eV below the conduction-band bottom.", "The remaining notes are on the crystal's structure and ground state.", "Only estimates put some other structures of this formula higher, so one may still be lower. They rest partly on a stored DFT result in our DFT code's r²SCAN+D4, shifted by a fit to the scale of our DFT code's r²SCAN+rVV10, and partly on a structure that a learned potential relaxed, and DFT didn't."], "on_the_method": {"known_error": "Twenty donors' levels were 0.13 eV from measured ones on average, but the eight deeper than 0.1 eV were 0.3 off and the worst 1.2."}}, "run_times": {"this_property": ["Our DFT code, r²SCAN single point, 2 runs (8 atoms): 5 s (48 k-points) and 9 s (192 k-points) on 4 vCPUs (AMD EPYC).", "Our DFT code, r²SCAN single point with band energies, 5 runs (8 atoms, 48 k-points): from 5 s (bands at 7 k-points) to 16 s (bands at 76 k-points) on 4 vCPUs (AMD EPYC), summing to 38 s.", "Our DFT code, HSE06 single point with band energies (8 atoms, 48 k-points, bands at 2 k-points): 20 s on 16 vCPUs (AMD EPYC).", "Our DFT code, r²SCAN single point with band energies (8 atoms, 5×5×5 k-mesh, bands at 4 k-points): 9 s on 4 vCPUs (Intel Xeon).", "Our DFT code, r²SCAN DFPT Γ-point phonons, permittivity and Born charges with their ground state (8 atoms, 72 k-points, further k-points of its own for the field's response): 40 s on 16 vCPUs (Intel Xeon).", "pydefect, finite-size charge corrections, 15 runs: 2 to 4 s each on 4 vCPUs (Intel Xeon), summing to 46 s.", "Its runs, timed or not, include those on the perfect crystal, and the semilocal search for the defect's structures."]}}